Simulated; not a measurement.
{"material": "AlN with Zn on 8.33% of the cation sites and Ti on 8.33% of the cation sites, as a (0001) film at -1% biaxial strain", "wanted": "its permittivity, stiffness and piezoelectric constants", "series": ["AlN with 4 X on cation sites and 4 Ti on cation sites, in a cell of 48 formula units, as a film at -1% strain: the element X changes", "AlN with 4 Zn on cation sites and 4 Ti on cation sites, in a cell of 48 formula units, as a film: the strain changes", "AlN with 4 Zn on cation sites and 4 X on cation sites, in a cell of 48 formula units, as a film at -1% strain: the element X changes", "AlN with n Zn on cation sites and n Ti on cation sites, in a cell of 48 formula units, as a film at -1% strain: the number n changes"], "method": "Plane-wave PAW DFT in our DFT code, at 0 K, in a neutral periodic cell of 48 formula units, Al40Zn4Ti4N48, with a smooth cutoff centred at 570 eV (510 in HSE06). Structures were searched with the learned potential PET-MAD, and relaxed on the forces of r²SCAN+rVV10. The cations are in one fixed quasi-random arrangement. The film is a bulk cell with no surfaces, whose plane is held at this strain from the same composition's stress-free wurtzite phase (positive is tensile). Its height is free. Values in r²SCAN, PBEsol and LDA are each relaxed again in that functional, on its own lattice. Gaps are between the last filled and the first empty level on four k-points that include Γ, after a search for lower electronic states, and HSE06's are on the r²SCAN+rVV10 structures. Optical permittivities and Born charges are by perturbation theory, on k-points that our DFT code refines. The ions' harmonic response, the stiffness and the Berry phases are by finite differences on the k-point (¼, ¼, ¼).", "definitions": "Permittivities are relative and at fixed strain, stiffnesses are at fixed field, and piezoelectric constants are the proper ones. All are those of one domain, with no part from moving walls, hopping defects or a change of phase. Axis 3 is c, from a cation to the anion that it bonds along c, and the tensors are averaged about it. d33f = e33/C33 and e31f = e31 − e33·C13/C33 are a clamped film's, kt² = e33²/(e33² + ε₀·ε33·C33), and the sound speed is the longitudinal one at open circuit. Stiffnesses are the slopes of the stress in the strained state, and C13 is that of σ3. The effective polar frequency is that at which one vibration with all the Born charges' strength would give the ions' part of the permittivity. The shifts are means along axis 3, for a field or a strain along it, and linearity is tested only there. Coordinations are Hoppe's effective ones.", "known_errors": ["Mean errors of r²SCAN+rVV10 against measurements at room temperature, with marks that were set beforehand: undoped wurtzites' stiffness, 5% on 15 values (mark 10%); undoped wurtzites' piezoelectric constants, 17% on 6 values (mark 20%); undoped wurtzites' static permittivity, 8% on 5 values (mark 15%); AlScN's stiffness, 5% on 14 values (mark 10%) and 8% on 6 changes with doping (mark 50%); AlScN's piezoelectric constants e, 10% on 11 values (mark 20%) and 22% on 2 changes with doping (mark 50%); AlScN's piezoelectric constants d, 13% on 7 values (mark 30%); d33 in wurtzite alloys other than AlScN, 57% on 4 values (mark 30%), which misses; their gain in d33, 37% on 6 changes with doping (mark 50%); AlN alloys' coupling, 36% on 7 values (mark 30%) and 65% on 2 changes with doping (mark 50%), which misses; AlN alloys' sound speed, 6% on 5 values (mark 7%) and 20% on 3 changes with doping (mark 50%); AlN alloys' static permittivity, 19% on 8 values (mark 20%); wurtzites' optical permittivity, 12% on 11 values (mark 10%) and 37% on 5 changes with doping (mark 50%), which misses.", "For AlN and its alloys alone, the sizes were off by these amounts: static permittivity −35 to +15% (9 values); constants e −13 to +24% (14 values); constants d −22 to +28% (9 values); coupling −4 to +94% (7 values); stiffness −16 to +14% (19 values); optical permittivity −6 to −3% (3 values).", "Most alloys' measured values are films' or resonators', and laboratories differ by up to about half, so that error may not all be the method's. Strained films, GaN's piezoelectric constants and hosts other than AlN, GaN and ZnO weren't checked against measurements.", "Against denser k-meshes, in three alloys, the semilocal permittivities, stiffnesses and e33 moved by 0.2% at most, and the shears' e by under 2%.", "In 8 polar cells VASP, along our DFT code's patterns of shifts, differed on average by 12.6% in the ions' part of ε33, 1.2% in e33 and 0.3% in C33.", "In 12 nitride alloys, the standard deviation between two or three quasi-random arrangements was 0 to 8% in e33, 1 to 12% in d33f and 0 to 5% in ε33."], "phases": {"wurtzite": {"static_permittivity_33": {"r²SCAN+rVV10": 11.06, "r²SCAN": 11.1, "PBEsol": 11.85, "LDA": 11.57}, "static_permittivity_11": {"r²SCAN+rVV10": 8.59, "r²SCAN": 8.62, "PBEsol": 9.18, "LDA": 8.98}, "optical_permittivity_33": {"r²SCAN+rVV10": 5.09, "r²SCAN": 5.07, "PBEsol": 5.59, "LDA": 5.51}, "optical_permittivity_11": {"r²SCAN+rVV10": 4.68, "r²SCAN": 4.66, "PBEsol": 5.1, "LDA": 5.02}, "e33_C_per_m2": {"r²SCAN+rVV10": 1.51, "r²SCAN": 1.45, "PBEsol": 1.59, "LDA": 1.67}, "e31_C_per_m2": {"r²SCAN+rVV10": -0.65, "r²SCAN": -0.63, "PBEsol": -0.68, "LDA": -0.72}, "e15_C_per_m2": {"r²SCAN+rVV10": -0.33, "r²SCAN": -0.32, "PBEsol": -0.36, "LDA": -0.37}, "d33f_pm_per_V": {"r²SCAN+rVV10": 4.19, "r²SCAN": 4.04, "PBEsol": 4.77, "LDA": 4.8}, "e31f_C_per_m2": {"r²SCAN+rVV10": -1.15, "r²SCAN": -1.1, "PBEsol": -1.25, "LDA": -1.32}, "thickness_coupling_kt2_percent": {"r²SCAN+rVV10": 6.1, "r²SCAN": 5.6, "PBEsol": 6.7, "LDA": 7.2}, "C33_GPa": {"r²SCAN+rVV10": 359, "r²SCAN": 359, "PBEsol": 332, "LDA": 348}, "C11_GPa": {"r²SCAN+rVV10": 389, "r²SCAN": 388, "PBEsol": 362, "LDA": 379}, "C12_GPa": {"r²SCAN+rVV10": 158, "r²SCAN": 155, "PBEsol": 153, "LDA": 162}, "C13_GPa": {"r²SCAN+rVV10": 119, "r²SCAN": 116, "PBEsol": 118, "LDA": 125}, "C44_GPa": {"r²SCAN+rVV10": 105, "r²SCAN": 106, "PBEsol": 95, "LDA": 99}, "sound_speed_along_c_km_per_s": {"r²SCAN+rVV10": 10.26, "r²SCAN": 10.25, "PBEsol": 9.93, "LDA": 10.06}, "gap_eV": {"r²SCAN+rVV10": 2.05, "r²SCAN": 2.06, "PBEsol": 1.8, "LDA": 1.77, "HSE06": 3.01}, "lattice_constants_A": {"r²SCAN+rVV10": [3.106, 5.022], "r²SCAN": [3.11, 5.03], "PBEsol": [3.113, 5.03], "LDA": [3.088, 4.989]}, "what_explains_them_in_r²SCAN+rVV10": {"c_over_a": 1.617, "mean_u": 0.3803, "least_and_most_buckling_of_a_column_A": [0.48, 0.66], "volume_per_cation_site_A3": 20.98, "density_g_per_cm3": 3.635, "by_element": {"Al": {"coordination": 4.0, "bond_A": 1.88, "bader_charge_e": 2.5, "born_charge_11_33_e": [2.59, 2.74], "shift_against_N_pm_per_MV_per_cm": 0.23, "shift_against_N_pm_per_percent_of_strain": 0.88}, "Zn": {"coordination": 4.0, "bond_A": 2.015, "bader_charge_e": 1.1, "born_charge_11_33_e": [1.74, 2.05], "shift_against_N_pm_per_MV_per_cm": 0.24, "shift_against_N_pm_per_percent_of_strain": 0.95}, "Ti": {"coordination": 4.0, "bond_A": 1.914, "bader_charge_e": 2.04, "born_charge_11_33_e": [3.4, 4.04], "shift_against_N_pm_per_MV_per_cm": 0.34, "shift_against_N_pm_per_percent_of_strain": 1.86}, "N": {"coordination": 3.9, "bond_A": 1.891, "bader_charge_e": -2.35, "born_charge_11_33_e": [-2.59, -2.79]}}, "mean_stress_in_the_plane_GPa": -4.5, "effective_polar_frequency_11_33_per_cm": [658, 573], "ions'_part_of_the_permittivity_33": {"linear": 5.97, "between fields of ±1 MV/cm": 5.96}, "with_the_ions_clamped": {"e33_C_per_m2": -0.61, "C33_GPa": 466}, "ions'_part_of_e33_C_per_m2": {"linear": 2.12, "between strains of ±0.5%": 2.13}}}}, "changes": {"from": "AlN with Zn on 8.33% of the cation sites and Ti on 8.33% of the cation sites, as a (0001) film at 0% biaxial strain", "the wurtzite phase's static permittivity along c": {"r²SCAN+rVV10": -0.38, "r²SCAN": -0.38, "PBEsol": -0.45, "LDA": -0.44, "methods_agree_on_the_sign": "yes"}, "the wurtzite phase's e33, in C/m²": {"r²SCAN+rVV10": -0.23, "r²SCAN": -0.22, "PBEsol": -0.24, "LDA": -0.25, "methods_agree_on_the_sign": "yes"}, "the wurtzite phase's d33 with its plane clamped, in pm/V": {"r²SCAN+rVV10": -1.05, "r²SCAN": -1.02, "PBEsol": -1.25, "LDA": -1.24, "methods_agree_on_the_sign": "yes"}, "the wurtzite phase's thickness coupling kt², in %": {"r²SCAN+rVV10": -2.1, "r²SCAN": -2.1, "PBEsol": -2.5, "LDA": -2.6, "methods_agree_on_the_sign": "yes"}, "the wurtzite phase's C33, in GPa": {"r²SCAN+rVV10": 28, "r²SCAN": 28, "PBEsol": 28, "LDA": 30, "methods_agree_on_the_sign": "yes"}}, "r²SCAN+rVV10_structure_of_the_wurtzite_phase": {"cell_A": [[9.318, 0.0, 0.0], [0.0, 10.76, 0.0], [0.0, 0.0, 10.045]], "fractional_positions": {"Al": "0.9988 0.9996 0.9984; 0.1669 0.2480 0.9982; 0.0026 0.1637 0.2510; 0.1648 0.4105 0.2511; 0.0009 0.9993 0.5017; 0.1669 0.2455 0.5026; 0.9997 0.1659 0.7501; 0.1651 0.4137 0.7501; 0.0021 0.5004 0.9951; 0.1643 0.7524 0.9958; 0.0003 0.6682 0.2542; 0.1657 0.9220 0.2513; 0.9992 0.5011 0.5056; 0.1623 0.7557 0.5034; 0.0002 0.6676 0.7498; 0.1658 0.9181 0.7515; 0.3341 0.9994 0.9964; 0.5009 0.2489 0.9989; 0.3330 0.1660 0.2497; 0.4989 0.4090 0.2488; 0.4998 0.2450 0.5023; 0.3345 0.1645 0.7510; 0.3323 0.4973 0.9995; 0.4999 0.7521 0.9922; 0.5006 0.9256 0.2535; 0.5013 0.7565 0.5037; 0.5000 0.9182 0.7506; 0.8323 0.2482 0.9945; 0.6647 0.1632 0.2523; 0.6669 0.9995 0.5010; 0.8336 0.2458 0.5030; 0.6653 0.1658 0.7500; 0.8333 0.4161 0.7512; 0.6648 0.4993 0.9922; 0.8352 0.7521 0.9943; 0.8342 0.9218 0.2534; 0.6683 0.4990 0.5053; 0.8363 0.7528 0.5041; 0.6679 0.6680 0.7492; 0.8341 0.9177 0.7502", "Zn": "0.3321 0.0014 0.5042; 0.5020 0.4128 0.7523; 0.3332 0.6706 0.7540; 0.6674 0.0003 0.9999", "Ti": "0.3307 0.6687 0.2388; 0.3328 0.4983 0.4984; 0.8353 0.4142 0.2471; 0.6687 0.6702 0.2482", "N": "0.9992 0.0011 0.1884; 0.1647 0.2490 0.1880; 0.9994 0.1664 0.4393; 0.1595 0.4147 0.4389; 0.9996 0.0021 0.6895; 0.1658 0.2487 0.6909; 0.9998 0.1670 0.9397; 0.1666 0.4156 0.9402; 0.0036 0.5018 0.1889; 0.1605 0.7529 0.1893; 0.9988 0.6643 0.4406; 0.1560 0.9133 0.4342; 0.9999 0.4992 0.6924; 0.1565 0.7553 0.6880; 0.0004 0.6651 0.9405; 0.1650 0.9172 0.9422; 0.3326 0.0003 0.1884; 0.5015 0.2469 0.1898; 0.3323 0.1786 0.4337; 0.5072 0.4152 0.4376; 0.3316 0.9991 0.7029; 0.4994 0.2394 0.6859; 0.3332 0.1678 0.9419; 0.4979 0.4173 0.9546; 0.3312 0.4945 0.1963; 0.5023 0.7558 0.1880; 0.3328 0.6724 0.4338; 0.5089 0.9136 0.4366; 0.3232 0.4959 0.6791; 0.5098 0.7536 0.6870; 0.3315 0.6646 0.9626; 0.4919 0.9120 0.9370; 0.6688 0.0003 0.2011; 0.8341 0.2476 0.1890; 0.6686 0.1674 0.4402; 0.8347 0.4155 0.4385; 0.6689 0.0000 0.6895; 0.8343 0.2511 0.6900; 0.6668 0.1771 0.9355; 0.8347 0.4177 0.9434; 0.6640 0.4992 0.1887; 0.8373 0.7521 0.1893; 0.6685 0.6655 0.4380; 0.8349 0.9160 0.4416; 0.6774 0.5049 0.6883; 0.8343 0.7500 0.6904; 0.6677 0.6665 0.9423; 0.8436 0.9119 0.9356"}}, "run_times": ["one phase's search with PET-MAD, and its r²SCAN+rVV10 relaxations in our DFT code, 2 runs (96 atoms): 166 to 174 s each on 8 vCPUs (AMD EPYC).", "one phase's r²SCAN+rVV10 relaxations in our DFT code as a clamped film, with starts and steps from PET-MAD (96 atoms): 99 s on 8 vCPUs (Intel Xeon).", "r²SCAN+rVV10 relaxations and responses to fields and strains, for 1 phase, in our DFT code (96 atoms): 1,820 s on 16 vCPUs (Intel Xeon).", "the phases relaxed again in r²SCAN, in our DFT code, with steps from PET-MAD (96 atoms): 63 s on 8 vCPUs (AMD EPYC).", "r²SCAN relaxations and responses to fields and strains, for 1 phase, in our DFT code (96 atoms): 727 s on 16 vCPUs (Intel Xeon).", "the phases relaxed again in PBEsol, in our DFT code, with steps from PET-MAD (96 atoms): 57 s on 8 vCPUs (Intel Xeon).", "PBEsol relaxations and responses to fields and strains, for 1 phase, in our DFT code (96 atoms): 314 s on 16 vCPUs (Intel Xeon).", "the phases relaxed again in LDA, in our DFT code, with steps from PET-MAD (96 atoms): 91 s on 8 vCPUs (Intel Xeon).", "LDA relaxations and responses to fields and strains, for 1 phase, in our DFT code (96 atoms): 315 s on 16 vCPUs (Intel Xeon).", "HSE06 single points in our DFT code, with a search for lower electronic states (96 atoms): 181 s on 16 vCPUs (Intel Xeon)."]}